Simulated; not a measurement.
{"formula": "Sc5CS4", "space_group": "I4/mmm", "property": "Bader charges", "method": {"name": "r²SCAN, with Bader's analysis of the density", "program": "our DFT code", "known_error": "In our tests on over 100 crystals, our DFT code's and VASP's mean charges of an element differed by 0.01 e in the median, and by about 0.3 e at most, in perchlorates, where our DFT code's match a calculation with all the electrons."}, "notes": ["Sites are numbered by element in the order of the structure's list, and are given only where an element's atoms differ by 0.05 e or more.", "A Bader charge is not an oxidation state: in a salt it's usually smaller, and in an alloy it also counts how the atoms share the space.", "Our own script averages the atoms' charges, and gives any maximum of the density on a bond between two like atoms of a non-metal or metalloid to those atoms.", "Electrons between the atoms, as in an electride, count as an atom's unless the density has a maximum there."], "structure": {"cell": {"a": 3.613, "c": 25.867}, "sites": [["Sc", "2a", 0, 0, 0], ["Sc", "4e", 0, 0, 0.2028], ["Sc", "4e", 0, 0, 0.4158], ["C", "2b", 0, 0, 0.5], ["S", "4e", 0, 0, 0.0995], ["S", "4e", 0, 0, 0.3037]], "relaxed_in": "r²SCAN", "starting_structure": "a calculated one from the Alexandria database"}, "values": {"mean_charges_e": {"Sc": 1.67, "C": -2.17, "S": -1.55}, "charges_of_unlike_sites_e": {"Sc1": 1.73, "Sc2": 1.64, "Sc3": 1.67, "S1": -1.52, "S2": -1.58}, "mean_basin_volumes_Å3": {"Sc": 10.4, "C": 19.9, "S": 24.2}}, "ground_state": {"method": "r²SCAN", "program": "our DFT code", "energy_above_hull_meV_per_atom": 76, "magnetic_order": "none"}, "notes_on_the_results": {"notes": ["The remaining notes are on the crystal's structure and ground state.", "Another structure of this formula, one from OQMD in space group I4/m, lies 52 meV per atom below the crystal."]}, "run_times": {"this_property": ["Our DFT code, r²SCAN single point with Bader charges (10 atoms, 512 k-points): 18 s on 4 vCPUs (Intel Xeon)."]}}